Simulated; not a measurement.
{"formula": "RbAgTiCl6", "space_group": "P312", "property": "effective masses", "method": {"name": "r²SCAN+rVV10 without spin–orbit coupling or phonons, as the bare bands' conductivity masses, averaged over each edge's carriers at 300 K", "program": "The DFT code and BoltzTraP2 26.3.1"}, "notes": ["A carrier's mass is the harmonic mean over directions.", "The distance to the next band is the least at one k-point, among the states within 0.1 eV of the edge.", "A density-of-states mass gives the effective density of states at 300 K, and can lie under the conductivity mass where a band isn't parabolic.", "Coordinates of k are in the reciprocal axes of the conventional cell.", "The remaining notes are on the crystal's structure and ground state.", "r²SCAN+rVV10 puts Cu's and Ag's filled d levels too high, so such a compound's gap is typically 1 to 2 eV too narrow, and can close."], "caution": "Some of these results are doubtful; see the notes after them.", "structure": {"cell": {"a": 6.76, "c": 6.693}, "sites": [["Rb", "1a", 0, 0, 0], ["Ag", "1d", "1/3", "2/3", 0.5], ["Ti", "1f", "2/3", "1/3", 0.5], ["Cl", "6l", 0.3953, 0.0405, 0.7053]], "relaxed_in": "r²SCAN+rVV10", "starting_structure": "a calculated one from the Alexandria database"}, "values": {"electron_mass_mₑ": 7.9, "electron_masses_by_direction_mₑ": {"in the ab plane": 6.3, "along c": 16}, "electron_density_of_states_mass_mₑ": 5.6, "effective_density_of_conduction_states_at_300_K_per_cm3": 3.4e+20, "conduction_bottom_at": "Γ", "distance_to_the_next_conduction_band_eV": 0.09, "hole_mass_mₑ": 10, "hole_masses_by_direction_mₑ": {"in the ab plane": 7.8, "along c": 30}, "hole_density_of_states_mass_mₑ": 12, "effective_density_of_valence_states_at_300_K_per_cm3": 9.8e+20, "valence_top_at": "near k = (0, 0, 0.33)", "distance_to_the_next_valence_band_eV": 0.0}, "ground_state": {"method": "r²SCAN+rVV10", "program": "dft", "energy_above_hull_meV_per_atom": 68, "magnetic_order": "none"}, "notes_on_the_results": {"notes": ["The gap of these bands, 1.36 eV, is well under HSE06's with spin–orbit coupling, 2.46, so their edges may be other states than the real ones, or have other shapes.", "The remaining notes are on the crystal's structure and ground state.", "The crystal's relaxation began in space group C2 with 9 atoms in the primitive cell, and ended within 0.03 Å of the higher symmetry of space group P312."], "on_the_method": {"known_error": "We have no test on bands as narrow as its electrons' and holes', whose masses depend strongly on the functional, and whose real carriers often hop as small polarons."}}, "run_times": {"this_property": ["r²SCAN+rVV10 single point with band energies, 4 runs (9 atoms, 32 k-points): from 9 s (bands at 63 k-points) to 28 s (bands at 294 k-points) on 16 vCPUs, summing to 76 s.", "r²SCAN+rVV10 single point with band energies (9 atoms, 32 k-points, bands at 1 k-point): 16 s on 4 vCPUs (Intel Xeon).", "BoltzTraP2, band interpolation and Boltzmann transport (9 atoms, 5 bands, 321 irreducible k-points): 3 s on 4 vCPUs (AMD EPYC).", "Together these used 22 vCPU-minutes."]}}